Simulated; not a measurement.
{"formula": "Ca2Ni3PtAs4", "space_group": "P-4m2", "property": "Bader charges", "method": {"name": "r²SCAN, with Bader's analysis of the density", "program": "our DFT code", "known_error": "In our tests on over 100 crystals, our DFT code's and VASP's mean charges of an element differed by 0.01 e in the median, and by about 0.3 e at most, in perchlorates, where our DFT code's match a calculation with all the electrons."}, "notes": ["Sites are numbered by element in the order of the structure's list, and are given only where an element's atoms differ by 0.05 e or more.", "A Bader charge is not an oxidation state: in a salt it's usually smaller, and in an alloy it also counts how the atoms share the space.", "Our own script averages the atoms' charges, and gives any maximum of the density on a bond between two like atoms of a non-metal or metalloid to those atoms.", "Electrons between the atoms, as in an electride, count as an atom's unless the density has a maximum there.", "The values leave out spin–orbit coupling."], "values": {"mean_charges_e": {"Ca": 1.42, "Ni": -0.08, "Pt": -0.75, "As": -0.46}, "charges_of_unlike_sites_e": {"Ni1": 0.08, "Ni2": -0.17}, "mean_basin_volumes_Å3": {"Ca": 13.0, "Ni": 13.7, "Pt": 21.7, "As": 19.8}}, "structure": {"cell": {"a": 4.178, "c": 9.637}, "sites": [["Ca", "2g", 0, 0.5, 0.2539], ["Ni", "1a", 0, 0, 0], ["Ni", "2g", 0, 0.5, 0.6164], ["Pt", "1b", 0.5, 0.5, 0], ["As", "1c", 0.5, 0.5, 0.5], ["As", "1d", 0, 0, 0.5], ["As", "2g", 0, 0.5, 0.8567]], "relaxed_in": "r²SCAN", "starting_structure": "a calculated one from the Alexandria database"}, "ground_state": {"method": "r²SCAN", "program": "our DFT code", "energy_above_hull_meV_per_atom": 46, "magnetic_order": "none"}, "run_times": {"this_property": ["Our DFT code, r²SCAN single point with Bader charges (10 atoms, 576 k-points): 62 s on 4 vCPUs (AMD EPYC)."]}}